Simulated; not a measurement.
{"material": "amorphous SiO₂/largely crystalline HfO₂ with an oxide layer of 75% Be and 25% Ga", "family": "dipole layers between amorphous silica and largely crystalline hafnia", "design": {"dopant": "Ga", "codopant": "Be", "share": 75}, "added_cations_1e14_per_cm2": {"Be": 5.44, "Ga": 1.81}, "method": "Learned potentials made this structure. NEP89 quenched the two films, and PET-MAD relaxed them, and then, with every mass set to 25 u, melted the middle of the stack at 5000 K, held it at 3200 K for 4.5 ps, cooled it to 1400 K in 9 ps and then to 100 K, and relaxed it. r²SCAN at 500 eV (PAW, Γ point, dipole correction) then relaxed it for up to 12 steps, towards 0.12 eV/Å. Atoms tagged 0 stayed where the potentials put them, and those tagged 2 moved as one body. The undoped stacks' and crystalline oxides' values were calculated beforehand in the DFT code, with the same PAW files. A threshold shift is the vacuum step of a blank, which is the same stack with a layer of HfO₂, less this stack's.", "check_against_measurements": "This method missed its check: for six elements, differences between mean shifts were 0.32 V off, where 0.25 was allowed and predicting no change gives 0.44. That supports a large change's direction, and not its size. The other quantities are unchecked. No measured shift was compared for Be. No measured shift was compared for Ga.", "limits": "There is no silicon channel, gate metal or fixed charge, and the layer was put at the interface by hand. The potentials have no explicit long-range electrostatics. PET-MAD's energies favour large dipoles more than r²SCAN's do, so it probably exaggerates differences between layers. The slab's free faces can set its gap. The melt's height is fixed by an assumed volume for each oxide, which the added thickness mostly repeats.", "note": "This is one small glass. Its step scatters from glass to glass by 0.6 to 1.2 V, depending on the layer, so only the mean of many is a prediction. A state's shares are as the DFT code divides it among the atoms, and another division would give other shares.", "zero_of_the_shifts": "The blank only adds HfO₂ to HfO₂, which should shift nothing, yet its vacuum step lies 0.26 ± 0.05 V from that of the stack with no layer, for an unknown cause. So the zero of these shifts is unsure by about that much, and those from the blank were mostly more negative than the measured ones.", "threshold_shift_of_all_cells_V": {"mean": 0.144, "standard_error": 0.078, "cells": 127, "mean_from_the_stack_with_no_layer": 0.412}, "r2SCAN": {"vacuum_step_hafnia_less_silica_eV": -2.697, "slab_gap_eV": 3.626, "highest_filled_state_shares": {"O": 0.94, "Si": 0.03, "Hf": 0.0, "Be": 0.02, "Ga": 0.01}, "lowest_empty_state_shares": {"O": 0.39, "Si": 0.0, "Hf": 0.61, "Be": 0.0, "Ga": 0.0}, "threshold_shift_V": 2.15, "largest_force_left_eV_per_angstrom": 0.111, "dopants": {"Be": {"effective_coordination_number": 2.98, "oxygen_bond_angstrom": 1.559, "share_of_its_oxygens_on_Si": 0.36, "share_of_its_oxygens_on_Hf": 0.79}, "Ga": {"effective_coordination_number": 4.04, "oxygen_bond_angstrom": 1.849, "share_of_its_oxygens_on_Si": 0.25, "share_of_its_oxygens_on_Hf": 0.75}}, "Si_O_Si_bridges": 41, "oxygens_on_one_Si": 15, "O_O_bonds": 0}, "structure_from_the_learned_potentials": {"cell_angstrom": [10.5, 10.5, 28.0], "elements": "O O Si Si O O O O O Si O O O Si Si Si O O Si O Si O O Si O Si O Si O O O O O O O Si Si O Si O Si Si Si O O O Si Si O Si O O O O Si O O Si O O O O O O Si O O O O O Si O Hf O O O O Hf Hf Hf O O O O O Hf O Hf O Hf O O O O Hf Hf O O Hf O O O Hf Hf Hf O O O O Hf O O Hf O O Hf Hf O O O O O O O O Hf O Hf O O O O Hf O O O Hf Hf O Hf O O Hf O O Be O O O O Ga O Be Be Be Ga O Be O O Be", "tags": "01011100010100111110101100111011011000000010000101000001101110110101001122121222111121212111222212121112122211222112112212211112111212212221121211111111111111111", "positions_angstrom": [[4.548, 9.423, 6.323], [9.876, 3.506, 9.34], [1.286, 8.733, 8.932], [0.311, 2.255, 9.888], [7.66, 4.336, 11.386], [3.649, 1.232, 10.757], [8.358, 1.677, 8.494], [8.595, 7.397, 7.787], [8.01, 4.345, 7.599], [4.162, 5.549, 10.133], [7.079, 8.586, 5.834], [9.998, 1.193, 10.737], [4.397, 6.359, 8.71], [4.321, 5.8, 7.214], [2.235, 6.449, 12.236], [3.882, 1.224, 15.013], [9.007, 8.946, 9.904], [8.601, 6.038, 13.117], [8.886, 5.374, 11.626], [0.946, 1.65, 8.476], [9.345, 7.511, 9.285], [2.76, 8.645, 8.245], [5.867, 1.53, 9.722], [6.168, 4.407, 12.015], [8.089, 6.135, 5.608], [7.242, 4.876, 6.254], [4.177, 9.597, 11.804], [4.346, 2.355, 9.77], [0.814, 7.2, 12.256], [6.336, 0.711, 5.352], [2.819, 6.21, 10.708], [2.087, 4.869, 12.77], [6.229, 2.314, 7.391], [3.323, 7.272, 13.068], [0.737, 2.672, 13.459], [0.662, 1.818, 6.865], [0.393, 9.435, 6.258], [3.767, 2.085, 8.325], [6.037, 2.273, 5.793], [2.039, 2.406, 6.289], [8.977, 3.139, 8.062], [6.831, 1.205, 8.392], [2.789, 10.352, 11.287], [0.237, 0.528, 5.959], [6.647, 10.227, 7.77], [4.456, 2.57, 5.652], [3.451, 2.866, 6.908], [5.722, 9.526, 15.445], [1.895, 8.942, 5.816], [1.036, 3.731, 12.254], [9.952, 2.892, 6.78], [6.951, 3.549, 5.282], [3.434, 4.455, 7.19], [9.718, 8.455, 5.664], [8.378, 7.651, 6.2], [4.081, 3.928, 9.888], [1.44, 2.93, 10.874], [3.227, 8.516, 6.671], [9.907, 9.665, 12.688], [10.212, 4.526, 11.832], [1.966, 0.324, 12.55], [3.613, 6.975, 6.343], [5.538, 2.921, 11.855], [5.377, 5.598, 11.204], [6.135, 9.835, 6.273], [8.881, 6.368, 10.347], [0.512, 7.299, 9.109], [5.169, 8.825, 14.175], [0.296, 9.447, 7.871], [5.799, 5.492, 6.648], [7.594, 5.56, 14.322], [1.766, 9.602, 10.261], [1.496, 0.141, 21.188], [5.331, 8.895, 20.709], [8.698, 5.759, 18.034], [0.128, 0.145, 22.661], [1.024, 7.205, 18.972], [9.333, 1.891, 22.289], [1.495, 7.141, 21.187], [9.333, 8.889, 22.291], [4.103, 3.568, 18.44], [6.822, 1.957, 17.203], [3.122, 8.457, 17.508], [6.51, 0.066, 19.009], [5.376, 7.144, 22.667], [7.346, 7.042, 17.22], [8.188, 0.141, 22.717], [5.322, 1.865, 18.634], [2.608, 1.891, 20.905], [0.13, 5.44, 18.357], [6.553, 3.586, 19.136], [3.997, 0.236, 18.59], [0.128, 7.144, 22.662], [8.188, 3.642, 22.716], [4.08, 8.89, 22.292], [6.744, 7.141, 21.194], [9.458, 3.386, 18.015], [0.081, 5.397, 20.704], [2.495, 10.336, 17.201], [7.856, 1.891, 20.905], [6.137, 5.34, 17.292], [8.584, 8.65, 17.695], [7.651, 3.88, 17.268], [1.496, 3.641, 21.188], [4.828, 8.631, 18.694], [8.187, 7.14, 22.718], [5.376, 0.143, 22.666], [7.857, 5.392, 20.904], [4.636, 0.167, 16.08], [7.668, 0.027, 17.342], [7.858, 8.89, 20.905], [5.376, 3.643, 22.668], [4.08, 5.39, 22.294], [9.34, 0.462, 18.354], [1.282, 3.787, 18.987], [4.081, 1.89, 22.294], [0.578, 0.303, 13.96], [7.179, 10.221, 15.442], [0.081, 8.895, 20.705], [5.33, 5.396, 20.71], [3.953, 6.724, 18.862], [0.128, 3.642, 22.66], [2.935, 3.642, 22.716], [5.911, 8.678, 16.916], [1.77, 1.813, 17.402], [0.182, 1.949, 18.6], [8.097, 4.398, 15.402], [6.745, 0.14, 21.194], [6.45, 7.347, 19.088], [10.248, 1.471, 15.376], [0.948, 4.036, 15.814], [2.936, 0.141, 22.716], [2.611, 3.576, 17.052], [0.081, 1.896, 20.703], [2.609, 8.891, 20.901], [1.26, 0.023, 19.073], [9.332, 5.391, 22.29], [6.744, 3.642, 21.194], [5.329, 1.896, 20.71], [5.573, 0.874, 11.933], [0.755, 9.245, 16.905], [2.935, 7.141, 22.715], [10.336, 9.051, 18.619], [2.608, 5.391, 20.903], [6.292, 4.914, 13.567], [4.217, 8.465, 13.02], [7.362, 6.865, 15.261], [2.418, 0.472, 15.172], [0.156, 6.659, 16.313], [7.32, 0.186, 11.75], [9.01, 10.23, 11.186], [3.8, 2.667, 15.748], [0.298, 2.841, 14.944], [0.479, 8.111, 15.82], [1.131, 5.569, 15.935], [5.075, 5.205, 18.825], [4.752, 1.164, 13.712], [0.19, 8.323, 13.032], [0.644, 8.765, 14.48], [2.213, 5.634, 17.177], [2.669, 6.978, 17.988]]}, "structure_after_r2SCAN": {"cell_angstrom": [10.5, 10.5, 28.0], "elements": "O O Si Si O O O O O Si O O O Si Si Si O O Si O Si O O Si O Si O Si O O O O O O O Si Si O Si O Si Si Si O O O Si Si O Si O O O O Si O O Si O O O O O O Si O O O O O Si O Hf O O O O Hf Hf Hf O O O O O Hf O Hf O Hf O O O O Hf Hf O O Hf O O O Hf Hf Hf O O O O Hf O O Hf O O Hf Hf O O O O O O O O Hf O Hf O O O O Hf O O O Hf Hf O Hf O O Hf O O Be O O O O Ga O Be Be Be Ga O Be O O Be", "tags": "01011100010100111110101100111011011000000010000101000001101110110101001122121222111121212111222212121112122211222112112212211112111212212221121211111111111111111", "positions_angstrom": [[4.548, 9.423, 6.323], [9.88, 3.499, 9.348], [1.286, 8.733, 8.932], [0.3, 2.237, 9.881], [7.487, 4.16, 11.092], [3.571, 1.139, 10.632], [8.358, 1.677, 8.494], [8.595, 7.397, 7.787], [8.01, 4.345, 7.599], [4.022, 5.545, 10.086], [7.079, 8.586, 5.834], [9.982, 1.163, 10.709], [4.397, 6.359, 8.71], [4.321, 5.8, 7.214], [2.085, 6.434, 12.217], [4.057, 1.165, 14.778], [8.99, 8.806, 9.989], [8.332, 5.907, 12.829], [8.736, 5.172, 11.422], [0.946, 1.65, 8.476], [9.352, 7.434, 9.26], [2.76, 8.645, 8.245], [5.83, 1.422, 9.672], [6.02, 4.246, 11.786], [8.089, 6.135, 5.608], [7.242, 4.876, 6.254], [4.087, 9.49, 11.71], [4.313, 2.421, 9.827], [0.672, 7.189, 12.172], [6.336, 0.711, 5.352], [2.7, 6.206, 10.715], [1.853, 4.876, 12.842], [6.229, 2.314, 7.391], [3.183, 7.228, 13.082], [0.661, 2.592, 13.572], [0.662, 1.818, 6.865], [0.393, 9.435, 6.258], [3.767, 2.085, 8.325], [6.037, 2.273, 5.793], [2.039, 2.406, 6.289], [8.977, 3.139, 8.062], [6.831, 1.205, 8.392], [2.738, 10.336, 11.212], [0.237, 0.528, 5.959], [6.647, 10.227, 7.77], [4.456, 2.57, 5.652], [3.451, 2.866, 6.908], [5.921, 9.47, 15.179], [1.895, 8.942, 5.816], [0.884, 3.655, 12.311], [9.952, 2.892, 6.78], [6.951, 3.549, 5.282], [3.434, 4.455, 7.19], [9.718, 8.455, 5.664], [8.378, 7.651, 6.2], [3.804, 3.969, 9.802], [1.381, 2.888, 10.956], [3.227, 8.516, 6.671], [9.904, 9.751, 12.696], [9.975, 4.281, 11.907], [1.958, 0.362, 12.487], [3.613, 6.975, 6.343], [5.238, 2.832, 11.437], [5.242, 5.537, 11.166], [6.135, 9.835, 6.273], [8.908, 6.17, 10.183], [0.512, 7.299, 9.109], [5.199, 8.763, 13.996], [0.296, 9.447, 7.871], [5.799, 5.492, 6.648], [7.49, 5.296, 14.077], [1.668, 9.569, 10.282], [1.775, -0.084, 20.855], [5.61, 8.67, 20.376], [8.959, 5.601, 17.614], [0.406, -0.08, 22.328], [1.3, 6.958, 18.611], [9.612, 1.666, 21.955], [1.774, 6.916, 20.854], [9.612, 8.664, 21.958], [4.407, 3.383, 18.199], [7.103, 1.752, 16.885], [3.463, 8.274, 17.141], [6.806, -0.129, 18.687], [5.655, 6.919, 22.334], [7.576, 6.868, 16.892], [8.466, -0.084, 22.383], [5.614, 1.635, 18.312], [2.887, 1.666, 20.571], [0.374, 5.18, 17.901], [6.846, 3.313, 18.828], [4.288, -0.022, 18.377], [0.407, 6.919, 22.328], [8.466, 3.417, 22.382], [4.359, 8.665, 21.959], [7.023, 6.916, 20.86], [9.659, 3.25, 17.888], [0.359, 5.172, 20.37], [2.786, 10.159, 16.974], [8.135, 1.666, 20.571], [6.382, 5.122, 17.058], [8.886, 8.441, 17.259], [7.888, 3.68, 17.016], [1.774, 3.416, 20.854], [5.097, 8.464, 18.389], [8.466, 6.915, 22.384], [5.655, -0.082, 22.332], [8.135, 5.167, 20.57], [4.882, 0.161, 15.861], [7.961, -0.175, 17.017], [8.137, 8.666, 20.572], [5.655, 3.418, 22.334], [4.359, 5.166, 21.96], [9.579, 0.197, 18.158], [1.57, 3.603, 18.635], [4.36, 1.665, 21.96], [0.667, 0.304, 13.925], [7.399, 10.11, 15.092], [0.36, 8.67, 20.371], [5.609, 5.171, 20.376], [4.189, 6.57, 18.606], [0.406, 3.418, 22.326], [3.214, 3.417, 22.382], [6.208, 8.628, 16.634], [2.228, 1.65, 17.214], [0.42, 1.719, 18.091], [8.194, 4.205, 15.106], [7.024, -0.085, 20.86], [6.722, 7.153, 18.743], [10.468, 1.417, 15.739], [0.998, 3.982, 15.909], [3.214, -0.084, 22.382], [2.931, 3.484, 16.863], [0.359, 1.671, 20.369], [2.888, 8.666, 20.568], [1.525, -0.191, 18.748], [9.611, 5.166, 21.956], [7.023, 3.417, 20.86], [5.608, 1.672, 20.376], [5.536, 0.632, 11.676], [1.074, 9.067, 16.655], [3.214, 6.916, 22.381], [10.595, 8.816, 18.31], [2.887, 5.166, 20.569], [6.219, 4.504, 13.388], [4.14, 8.377, 12.947], [7.21, 6.61, 14.983], [2.622, 0.37, 14.972], [0.492, 6.529, 15.959], [7.307, 0.054, 11.637], [9.027, 10.188, 11.132], [3.959, 2.645, 15.405], [0.352, 2.784, 15.089], [0.773, 7.985, 15.561], [1.491, 5.467, 15.615], [5.291, 5.069, 18.53], [4.925, 1.112, 13.475], [0.168, 8.38, 12.929], [0.785, 8.779, 14.298], [2.661, 5.532, 16.723], [2.975, 6.824, 17.628]]}, "run_times": ["melt and quench of 2 cells with the learned potential PET-MAD, 64 runs (161 atoms): 1,880 to 5,848 s each on 4 vCPUs (AMD EPYC, Intel Xeon).", "r²SCAN relaxation, 127 runs (161 atoms): 128 to 845 s each on 16 vCPUs (AMD EPYC, Intel Xeon).", "HSE06 single point, 4 runs (161 atoms): 317 to 617 s each on 16 vCPUs (AMD EPYC)."]}